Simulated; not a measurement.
{"formula": "CsPbI3", "space_group": "Pnma", "property": "relaxed structure and ground state", "method": {"name": "MS2", "program": "VASP 6.6.1", "in_general": "The crystal is relaxed with density functional theory in VASP, a plane-wave PAW code, using MS2, a meta-GGA functional, with spin. DFT starts from a learned potential's guess (PET-MAD or PET-OMat) where that lies near the starting structure, and from the starting structure too where the guess goes far. A few collinear magnetic orders are tried wherever a moment survives, and the relaxation keeps the starting symmetry unless such an order lowers it. All this is at 0 K, for perfectly ordered crystals, without zero-point energy, spin–orbit coupling, a Hubbard U or long-range dispersion forces. VASP gives the energies, forces and stresses, and our own optimiser moves the atoms and the cell, with the stress corrected for the finite cutoff. In our tests, runs on one structure settled in states up to 0.17 eV per atom apart, and volumes were up to 8% too small.", "caveats": ["Spin–orbit coupling, which is left out, may narrow this gap. In our tests on 186 insulators with lead, pooled over methods from PBE and r²SCAN to hybrids and G₀W₀, it took 0.3 eV off the gap in the median, and up to 1.4.", "Two forms have this group. This is the yellow one, and the black perovskite is calculated apart."]}, "values": {"volume_Å3_per_atom": 46.15, "density_g_per_cm3": 5.19, "formation_energy_eV_per_atom": -1.05, "band_gap_eV": 2.71, "least_direct_gap_eV": 2.76, "magnetic_order": "none"}, "structure": {"cell": {"a": 10.645, "b": 4.82, "c": 17.988}, "sites": [["Cs", "4c", 0.0803, 0.25, 0.172], ["Pb", "4c", 0.3392, 0.25, 0.9401], ["I", "4c", 0.2048, 0.25, 0.7883], ["I", "4c", 0.3352, 0.25, 0.5013], ["I", "4c", 0.4713, 0.25, 0.1107]], "relaxed_in": "MS2", "starting_structure": "a measured one from the Crystallography Open Database", "before_relaxation": {"space_group": "Pnma", "cell": {"a": 10.45, "b": 4.796, "c": 17.76}, "sites": [["Cs", "4c", 0.0843, 0.25, 0.1709], ["Pb", "4c", 0.3397, 0.25, 0.938], ["I", "4c", 0.2009, 0.25, 0.7872], ["I", "4c", 0.3367, 0.25, 0.5016], ["I", "4c", 0.4681, 0.25, 0.1145]]}}, "measured": ["Measured at 295 K: a = 10.450 Å, b = 4.796 Å and c = 17.760 Å (Straus et al., Journal of the American Chemical Society, 2019; COD 4127358). The relaxed volume is 3.7% larger. In the measured cell, the relaxed fractional coordinates put every atom within 0.08 Å of its measured place."], "notes_on_the_results": {"notes": ["Relaxed CsPbI₃: space group Pnma, 20 atoms in the primitive cell, 46.15 Å³ per atom, 5.19 g/cm³", "Neighbours: Cs has 9 I at 3.93 to 4.31 Å. Pb has 6 I at 3.08 to 3.38 Å [PbI₆ octahedron, angles 84 to 96°]. I1 has 1 Pb at 3.08 Å and 4 Cs (2 at 3.93 and 2 at 3.94 Å). I2 has 2 Pb at 3.24 Å (96° apart) and 3 Cs (2 at 4.01 and 1 at 4.06 Å). I3 has 3 Pb (2 at 3.27 and 1 at 3.38 Å) and 2 Cs at 4.08 and 4.31 Å.", "Formation energy: −1.050 eV per atom, from bcc Cs (space group Im-3m), fcc Pb (space group Fm-3m) and solid I₂ (space group Cmce).", "Magnetism: no moments survive from a start with parallel spins.", "Band gap (MS2): 2.71 eV, indirect, from a point near k = (0, 0.17, 0) to the zone-boundary point k = (0.5, 0, 0.5). The least direct gap is 2.76 eV, at a point near k = (0.41, 0, 0). Spin–orbit coupling, which is left out, may narrow this gap. In our tests on 186 insulators with lead, pooled over methods from PBE and r²SCAN to hybrids and G₀W₀, it took 0.3 eV off the gap in the median, and up to 1.4. Here k is in the reciprocal axes of the conventional cell."]}, "run_times": {"this_calculation": ["VASP, MS2 single point (20 atoms, 6 k-points, spin-polarised, light settings): 12 min on 4 vCPUs (AMD EPYC).", "The learned potential PET-OMat, finite-difference Hessian to precondition DFT's relaxation, 2 runs (20 atoms): 13 s each on 4 vCPUs (AMD EPYC).", "VASP, MS2 relaxation, 2 runs (20 atoms): 8.0 min (6 k-points, 4 steps) and 9.2 min (30 k-points, 3 steps) on 16 vCPUs (AMD EPYC).", "VASP, MS2 single point with band energies (20 atoms, 12 k-points, bands at 85 k-points): 26 min on 16 vCPUs (AMD EPYC).", "Together these used 12 vCPU-hours."]}}